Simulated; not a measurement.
{"formula": "Cu6TaNbSe8", "space_group": "F-43m", "property": "point defect", "of": {"defect": "Ta vacancy"}, "method": {"name": "DD-RSH-CAM supercell at one k-point, with the atoms held where r²SCAN left them after a search in PBEsol, and corrected for its size", "program": "VASP 6.6.1, with our DFT code for the band gap and the permittivities, and pydefect 0.10.1 for the correction"}, "notes": ["At a charge of −3 or above, the vacancy's holes can bond the anions around it in many ways. So further starting structures brought those anions together, or moved one towards the empty site. The most promising new structures, if any, were also relaxed in r²SCAN, and count where it finds them clearly lower. A still lower one isn't ruled out.", "Each charge's spin was chosen at a k-point that splits degenerate levels, and in PBEsol unless another came close there, so a higher one may be the true one.", "The remaining notes are on the crystal's structure and ground state.", "r²SCAN puts Cu's and Ag's filled d levels too high, so such a compound's gap is typically 0.6 to 1.1 eV too narrow, and can close."], "caution": "Some of these results are doubtful; see the notes after them.", "structure": {"cell": {"a": 11.33}, "sites": [["Cu", "24f", 0.2503, 0, 0], ["Ta", "4a", 0, 0, 0], ["Nb", "4b", 0.5, 0.5, 0.5], ["Se", "16e", 0.1245, 0.1245, 0.1245], ["Se", "16e", 0.6247, 0.6247, 0.6247]], "relaxed_in": "r²SCAN", "starting_structure": "a calculated one from the Materials Project"}, "values": {"host_band_gap_eV": 2.73, "stable_charges": [0, -1, -2], "further_charges_may_be_stable": true, "transition_levels": [{"charges": "0/-1", "above_valence_band_eV": 1.61, "below_conduction_band_eV": 1.13}, {"charges": "-1/-2", "above_valence_band_eV": 2.1, "below_conduction_band_eV": 0.63}]}, "ground_state": {"method": "r²SCAN", "program": "our DFT code", "energy_above_hull_meV_per_atom": 0, "magnetic_order": "none"}, "notes_on_the_results": {"notes": ["Charges from +1 to −5 were calculated, in a supercell of 64 atoms whose images lie 11.3 Å apart. There, at one mean-value k-point, away from Γ, VASP relaxed 38 defect structures with PBEsol, and then, with r²SCAN, the best at each charge that the defect held. A relaxation stops, often at its first step in the second functional, once it is predicted to gain under 4 meV more in the first or 8 meV in the second, and that gain is counted. One that runs out of steps may have up to 50 meV left. The size correction (after Kumagai and Oba) uses a static permittivity of 7.0.", "VASP then ran DD-RSH-CAM on five of the defect's structures and on the perfect cell, with the atoms held. Those are the states that were stable in r²SCAN or might become so, and the hybrid hasn't tested any other charge. The valence-band top is the perfect cell's highest level, moved by r²SCAN's step from its k-point to the true top, and the gap of 2.7 eV is DD-RSH-CAM's by our DFT code. These values leave out spin–orbit coupling, which narrows the ground state's gap by 0.02 eV. DD-RSH-CAM's share of exact exchange falls from 100% at short range to 15% at long range, which is the inverse of the crystal's electronic permittivity, and is half way between at 0.4 Å. Where a band edge is made of d levels whose shell isn't full, DD-RSH-CAM's gap can be far too wide: by 1 to 3 eV in the monoxides from MnO to NiO (Liu et al., 2020, J. Phys.: Condens. Matter 32, 015502). In our tests it is 0.7 eV too wide in TiO₂, whose shell is empty, and in LiCoO₂, whose cobalt has no moment, it is 6.5 eV where HSE06 gives 4.2. In our tests DD-RSH-CAM gives Cu₂O its measured gap, but makes those of CuCl, CuBr and CuI 0.5 to 0.8 eV too wide.", "As the Fermi level rises through the gap, the defect's charge goes from 0 to −1, then −2. (0/−1) lies 1.61 eV above the valence-band top and 1.13 eV below the conduction-band bottom. (−1/−2) lies 2.10 eV above the valence-band top and 0.63 eV below the conduction-band bottom. No positive state was found to be stable in the gap.", "Counting from the valence-band top, the study from r²SCAN's energies, in HSE06's gap of 2.3 eV, has (+1/0) at 0.42 eV; (0/−1) at 1.16 eV; (−1/−2) at 1.84 eV. That puts (+1/0) 1.88 eV, (0/−1) 1.14 eV and (−1/−2) 0.46 eV below HSE06's conduction-band bottom.", "At a charge of −2, with three unpaired electrons and 71% of the atoms' spin on four Se, its 4 nearest Se (at first 2.44 Å away) move about 0.05 Å inwards, and its 6 nearest Cu (at first 2.84 Å away) move about 0.15 Å inwards. At a charge of −1, with two unpaired electrons and 58% of the atoms' spin on one Cu and two Se, its 4 nearest Se (at first 2.44 Å away) move about 0.1 Å inwards, and its 6 nearest Cu (at first 2.84 Å away) move about 0.1 Å inwards. At a charge of 0, with one unpaired electron and 60% of the atoms' spin on three Cu, its 4 nearest Se (at first 2.44 Å away) move about 0.1 Å inwards, and its 6 nearest Cu (at first 2.84 Å away) move about 0.15 Å inwards.", "At a charge of 0, DD-RSH-CAM leaves a force of 0.9 eV/Å, net of any in the perfect cell, on an atom, so that state might gain up to some tenths of an eV by relaxing.", "The study in r²SCAN has these doubts, which the hybrid hasn't tested. With the Fermi level at the conduction-band bottom, Cu on Ta's site and a distant vacancy of Cu together cost 1.5 eV less, so there this vacancy may turn into such a pair."], "on_the_method": {"known_error": "This sort of defect wasn't checked systematically, but donors' levels deeper than 0.1 eV were 0.4 eV from measured ones on average, and anion vacancies' 0.2 eV."}}, "run_times": {"this_property": ["Our DFT code, r²SCAN DFPT permittivity and Born charges with their ground state (16 atoms, 4×4×4 k-mesh, further k-points of its own for the field's response): 22 s on 16 vCPUs (AMD EPYC).", "Our DFT code, RPA@r²SCAN dielectric matrix at one q-point with its ground state (16 atoms, 1 k-point, 1,517 empty bands, 150 eV screening cutoff): 28 s on 16 vCPUs (AMD EPYC).", "Our DFT code, DD-RSH-CAM single point (16 atoms, 3×3×3 k-mesh): 59 s on 16 vCPUs (AMD EPYC).", "Our DFT code, DD-RSH-CAM's screened stand-in single point with band energies (16 atoms, 3×3×3 k-mesh, bands at 1 k-point): 85 s on 16 vCPUs (AMD EPYC).", "Our DFT code, r²SCAN single point (16 atoms, 3×3×3 k-mesh): 14 s on 4 vCPUs (AMD EPYC).", "Our DFT code, HSE06 single point with band energies (16 atoms, 3×3×3 k-mesh, bands at 1 k-point): 56 s on 16 vCPUs (AMD EPYC).", "Our DFT code, r²SCAN single point with band energies (16 atoms, 4×4×4 k-mesh, bands at 4 k-points): 25 s on 4 vCPUs (AMD EPYC).", "Our DFT code, r²SCAN DFPT Γ-point phonons, permittivity and Born charges with their ground state (16 atoms, 4×4×4 k-mesh, further k-points of its own for the field's response): 63 s on 16 vCPUs (AMD EPYC).", "pydefect, finite-size charge corrections, 50 runs: 2 to 4 s each on 4 vCPUs, summing to 2.0 min.", "Its runs, timed or not, include those on the perfect crystal, and the semilocal search for the defect's structures."]}}